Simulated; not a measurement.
{"formula": "La2MgIr3Si4", "space_group": "P-4m2", "property": "plasma frequency and Fermi velocity", "method": {"name": "r²SCAN", "program": "The DFT code and BoltzTraP2 26.3.1", "known_error": "In our tests on 28 metals, its plasma frequencies missed the measured ones by 13% in the median and were mostly too high, most of all in the magnets Fe and FeSn, at 1.7 and 2.6 times the measured."}, "notes": ["BoltzTraP2 interpolated the bands from 276 irreducible k-points. The sums over the Fermi surface are at 300 K, without spin–orbit coupling. The plasma frequency is Drude's, unscreened. All electrons are taken to have one mean free path λ, which isn't calculated. Correlations that make electrons heavier are left out."], "values": {"plasma_frequency_eV": 3.69, "rms_fermi_velocity_1e5_m_per_s": 4.2, "resistivity_times_mean_free_path_1e-16_ohm_m2": 16.5, "lowest_plasma_frequency_eV": 2.0, "highest_plasma_frequency_eV": 4.3, "resistivity_times_mean_free_path_along_best_axis_1e-16_ohm_m2": 12.6, "resistivity_times_mean_free_path_along_worst_axis_1e-16_ohm_m2": 43.9}, "structure": {"cell": {"a": 4.248, "c": 10.194}, "sites": [["La", "2g", 0, 0.5, 0.2606], ["Mg", "1a", 0, 0, 0], ["Ir", "1b", 0.5, 0.5, 0], ["Ir", "2g", 0, 0.5, 0.6184], ["Si", "1c", 0.5, 0.5, 0.5], ["Si", "1d", 0, 0, 0.5], ["Si", "2g", 0, 0.5, 0.8557]], "relaxed_in": "r²SCAN", "starting_structure": "a calculated one from the Alexandria database"}, "ground_state": {"method": "r²SCAN", "program": "dft", "energy_above_hull_meV_per_atom": 73, "magnetic_order": "none"}, "notes_on_the_results": {"notes": ["The plasma frequency is 4.30 eV in the ab plane and 2.00 along c, with a root mean square of 3.69. On their own k-mesh, these sums have 0.54 states per eV and atom at the Fermi level.", "The resistivity times λ is 12.6 × 10⁻¹⁶ Ω m² in the ab plane and 43.9 along c, with a harmonic mean of 16.5."]}, "run_times": {"this_property": ["r²SCAN single point with band energies (10 atoms, 256 k-points, bands at 50 k-points): 23 s on 4 vCPUs (AMD EPYC).", "r²SCAN single point with band energies, 4 runs (10 atoms, 256 k-points): from 11 s (bands at 126 k-points) to 22 s (bands at 320 k-points) on 16 vCPUs (AMD EPYC), summing to 67 s.", "BoltzTraP2, band interpolation and Boltzmann transport, 3 runs (10 atoms, 7 bands): from 5 s (50 irreducible k-points) to 6 s (276 irreducible k-points) on 4 vCPUs (AMD EPYC), summing to 16 s.", "Together these used 20 vCPU-minutes."]}}